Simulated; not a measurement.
{"formula": "K4VF6", "space_group": "R-3c", "property": "refractive index and optical absorption", "method": {"name": "r²SCAN+U by independent particles, moved to HSE06's gap, without excitons, local fields, phonons or spin–orbit coupling", "program": "dft", "known_error": "We have no test on magnets, and in our tests on 54 other crystals with direct gaps over 1.2 eV, it missed the refractive index measured below the gap by 3% on average."}, "notes": ["In a magnet one shift for all transitions is crude, and those within an ion's own shell, which colour many such crystals, are missing.", "The onsets share the error of HSE06's gap. In our tests on 44 magnetic insulators of 3d metals, HSE06 missed the measured gap, mostly an edge of absorption, by 0.7 eV on average, and was usually too wide.", "The remaining notes are on the crystal's structure and ground state.", "In our tests on five chlorides and bromides, the gap in r²SCAN with a U was up to 1.5 eV too narrow. We have tested no fluoride, whose gap may be several eV too narrow.", "r²SCAN+U can choose the wrong magnetic order, or give one to a crystal that really has none."], "caution": "The crystal's structure or ground state is in some doubt; see the notes after the results.", "values": {"refractive_index_at_long_wavelengths": 1.44, "electronic_permittivity": 2.08, "refractive_index_at_589_nm": 1.45, "refractive_index_at_589_nm_by_polarisation": {"across c": 1.45, "along c": 1.46}, "birefringence_at_long_wavelengths": 0.009, "birefringence_at_589_nm": 0.011, "abbe_number": 78, "onset_of_direct_absorption_at_1_per_μm_eV": 4.73, "onset_above_band_gap_eV": 1.55, "onset_of_direct_absorption_at_10_per_μm_eV": 8.46, "direct_absorption_at_589_nm_per_μm": 0, "efficiency_of_an_ideal_solar_cell_0.5_μm_thick_by_direct_absorption_percent": 0.0}, "structure": {"cell": {"a": 10.059, "c": 12.583}, "sites": [["K", "6a", 0, 0, 0.25], ["K", "18e", 0.3649, 0, 0.25], ["V", "6b", 0, 0, 0], ["F", "36f", 0.0243, 0.1804, 0.4032]], "relaxed_in": "r²SCAN+U (U = 1 eV on V)", "starting_structure": "a calculated one from the Alexandria database"}, "ground_state": {"method": "r²SCAN+U", "program": "dft", "energy_above_hull_meV_per_atom": 6, "magnetic_order": "antiferromagnetic", "kind_of_order_is_decided_in_this_method": false}, "notes_on_the_results": {"notes": ["Every transition is moved up by 0.89 eV, which makes the least direct gap 3.21 eV, as in HSE06. The band gap in HSE06 is 3.18 eV, and without phonons nothing is absorbed between the two.", "The transition across r²SCAN+U's least direct gap, at Γ, is forbidden or nearly so: its Kane energy 2|p|²/m is under 0.01 eV. No transition at that point up to 3.0 eV higher has a mean Kane energy of 1 eV.", "Direct absorption that is under 1 per μm, but can still matter in a thick piece, begins at the least direct gap of 3.21 eV.", "Some polarisation reaches 1 per μm at 4.61 eV, and at 5.90 eV all of them do, a spread of 1.29 eV. By axis, it is first reached at 5.90 eV across c and 4.61 eV along c. In between, the strongest absorption falls back to 0.75 per μm, at 5.58 eV.", "Sunlight (AM1.5G) offers 1.1 mA/cm² above the band gap of 3.18 eV, of which a film 500 nm thick on a mirror, with no reflection at its front, absorbs 0.0. With only the radiative loss of a perfect absorber with that gap, a film's efficiency would be 0.0%.", "The remaining notes are on the crystal's structure and ground state.", "The magnetic order is undecided, since the lowest states are too close to rank with confidence.", "The gap depends on the order: in r²SCAN+U and on the same k-points, another state, with a net moment of 3.0 μB per formula unit, has a gap that is 0.07 eV narrower."]}, "run_times": {"this_property": ["HSE06 single point with band energies (22 atoms, 3×3×3 k-mesh, bands at 3 k-points, spin-polarised): 83 s on 16 vCPUs (Intel Xeon).", "r²SCAN+U single point with independent-particle optics (22 atoms, 108 k-points, 176 bands, k·p interpolation between the k-points, spin-polarised): 75 s on 16 vCPUs (Intel Xeon).", "r²SCAN+U single point with independent-particle optics (22 atoms, 108 k-points, 1 k-point for the optics, 44 empty bands, spin-polarised): 33 s on 16 vCPUs (Intel Xeon).", "Together these used 51 vCPU-minutes."]}}